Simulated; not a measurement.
{"formula": "CrZrF6", "space_group": "I4/mmm", "property": "vacancy", "of": {"defect": "F vacancy", "charge": 0}, "method": {"name": "r²SCAN+U (U = 1 eV on Cr) supercell, relaxed in a fixed cell", "program": "dft", "known_error": ""}, "notes": ["Only the neutral defect was calculated, though in a crystal with a gap a charged one may cost less.", "An element's sites are numbered in the order in which the structure lists them.", "The remaining notes are on the crystal's structure and ground state.", "In our tests on five chlorides and bromides, the gap in r²SCAN with a U was up to 1.5 eV too narrow. We have tested no fluoride, whose gap may be several eV too narrow.", "r²SCAN+U can choose the wrong magnetic order, or give one to a crystal that really has none.", "With a U, an order of the d orbitals can distort a crystal far more than it really does."], "caution": "The crystal's structure or ground state is in some doubt; see the notes after the results.", "structure": {"cell": {"a": 5.701, "c": 8.592}, "sites": [["Cr", "2a", 0, 0, 0], ["Zr", "2b", 0, 0, 0.5], ["F", "4e", 0, 0, 0.2689], ["F", "8h", 0.2484, 0.2484, 0]], "relaxed_in": "r²SCAN+U (U = 1 eV on Cr)", "starting_structure": "a calculated one from the Materials Project"}, "values": {"formation_energy_with_its_atom_put_in_its_element_eV": null, "element_as": null, "change_of_net_moment_muB": null}, "ground_state": {"method": "r²SCAN+U", "program": "dft", "energy_above_hull_meV_per_atom": 37, "magnetic_order": "antiferromagnetic"}, "notes_on_the_results": {"notes": ["Its energy isn't settled. One F lies 8.1 Å away, about as far as the supercell reaches, yet its bond to one Cr, which is 6.1 Å from the defect, goes from 2.00 to 2.26 Å. So the distortion may be that of the defect and its copies together, and a lone one's may differ. It changes how the orbitals are filled over 5.1 Å away, so the supercell has left the crystal's state. In a supercell of 64 atoms that repeats every 11.4 Å, the calculation gave 6.17 eV for the vacancy on F2, against F₂'s fitted energy. The cell's net moment changed by 1.00 μB. A lone vacancy's energy in this crystal may be very different, so nothing here counts as a value. A learned potential (PET-OMat) finds the crystal itself ready to distort, which may be its own error, so DFT started from the undistorted crystal. Other minima weren't looked for, and one may be lower.", "The remaining notes are on the crystal's structure and ground state.", "The crystal's relaxation began in space group Fm-3m with 8 atoms in the primitive cell, and didn't keep that symmetry.", "The lowest calculated mixture of competing phases rests on the fitted energy of Cr, with which that metal's compounds are usually off by 0.1 eV for each of its atoms, and seldom by over 0.3. Alloys and other metal-rich compounds of Cr are left out in r²SCAN+U, and one of them might lower the mixture."]}, "run_times": {"this_property": ["The learned potential PET-OMat, relaxations of a supercell with a vacancy (63 atoms, 3 defect positions): 1.9 min on 16 vCPUs (AMD EPYC).", "r²SCAN+U relaxation in a fixed cell, 10 runs (2×2×2 k-mesh, spin-polarised): from 46 s (63 atoms, 6 steps) to 3.0 min (63 atoms, 11 steps) on 16 vCPUs (AMD EPYC), summing to 15 min.", "r²SCAN+U single point, 2 runs (16 atoms, spin-polarised): 15 s (32 k-points) and 20 s (64 k-points) on 4 vCPUs (AMD EPYC).", "r²SCAN+U single point, 2 runs (63 atoms, 16 k-points, spin-polarised): 39 to 45 s each on 16 vCPUs (AMD EPYC).", "Together these used 5.0 vCPU-hours.", "Its runs, timed or not, include those on the perfect crystal, but not any shared ones behind its element's energy."]}}